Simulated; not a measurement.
{"formula": "Ba3V2S7", "space_group": "P6_3", "property": "band gap and magnetic moments under pressure", "method": {"name": "r²SCAN+rVV10, from cells of slightly less and more volume with the shape and atoms relaxed, at 0 K", "program": "dft", "known_error": "In our tests of r²SCAN on nine mostly stiff crystals without moments, the gap's dE/d ln V was on average 1.0 eV from the measured one and its dE/dP 7 meV per GPa, though a soft crystal's error per GPa can be many times that, and those tests say nothing of a magnet's slopes."}, "notes": ["The remaining notes are on the crystal's structure and ground state.", "r²SCAN+rVV10 can choose the wrong magnetic order, or give one to a crystal that really has none."], "caution": "Some of these results are doubtful; see the notes after them.", "structure": {"cell": {"a": 11.106, "c": 5.941}, "sites": [["Ba", "6c", 0.1264, 0.3655, 0], ["V", "2a", 0, 0, 0.239], ["V", "2b", "1/3", "2/3", 0.5666], ["S", "2b", "1/3", "2/3", 0.209], ["S", "6c", 0.0685, 0.2021, 0.4884], ["S", "6c", 0.1262, 0.5967, 0.6871]], "relaxed_in": "r²SCAN+rVV10", "starting_structure": "a guess, made by putting other elements into another crystal's structure, and relaxing or resizing it with learned potentials"}, "values": {"gap_slope_with_pressure_meV_per_GPa": -24.9, "gap_slope_with_log_volume_eV": 1.0, "least_direct_gap_slope_with_log_volume_eV": 0.83, "log_moment_slope_with_log_volume": 0.09, "hydrostatic_bulk_modulus_GPa": 40.0}, "ground_state": {"method": "r²SCAN+rVV10", "program": "dft", "energy_above_hull_meV_per_atom": 0, "band_gap_eV": 0.27, "magnetic_order": "ferromagnetic", "kind_of_order_is_decided_in_this_method": false}, "notes_on_the_results": {"notes": ["With 1% less and more volume (steps of 0.01 in ln V), and the shape and atoms relaxed, in the same magnetic order, the pressure changes by +0.41 and −0.39 GPa, which is a bulk modulus of 40.0 GPa. Each 1% of volume changes a by 0.34% and c by 0.32%.", "The r²SCAN+rVV10 gap changes by −10 meV when squeezed and by +10 meV when stretched, so dE/d ln V is 1.00 eV and dE/dP is −24.9 meV per GPa.", "The least direct gap changes by −8 meV when squeezed and by +8 meV when stretched, so its dE/d ln V is 0.83 eV and its dE/dP is −20.6 meV per GPa.", "The integral of the spin density's size, which is 0.19 μB per atom, changes by −0.09% when squeezed and by +0.09% when stretched, so d ln m/d ln V is 0.09. The net moment doesn't change.", "Its elastic constants didn't settle whether the structure is mechanically stable, and these results are for it with its symmetry kept.", "A slope of under 1 eV in the volume is within the method's error, so even its sign is unsure.", "The remaining notes are on the crystal's structure and ground state.", "The magnetic order is undecided, since the lowest states are too close to rank with confidence.", "A distortion to a lower symmetry shifts atoms by up to 0.02 Å, which is averaged out in the structure that is given.", "Calculated moments can open a gap as narrow as this crystal's in one that is really a metal, as r²SCAN's do in TaSe₂, though a real gap may also be wider."]}, "run_times": {"this_property": ["r²SCAN+rVV10 relaxation in a fixed cell, 9 runs (24 atoms, 64 k-points, spin-polarised): from 61 s (1 step) to 2.8 min (5 steps) on 16 vCPUs (AMD EPYC), summing to 19 min.", "r²SCAN+rVV10 single point with band energies, 3 runs (24 atoms, 64 k-points, bands at 96 k-points, spin-polarised): 2.0 to 2.4 min each on 16 vCPUs (AMD EPYC), summing to 6.5 min.", "Together these used 6.7 vCPU-hours."]}}